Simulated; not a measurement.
{"formula": "TiFe4Si2", "space_group": "P4_2/mnm", "property": "plasma frequency and Fermi velocity", "method": {"name": "r²SCAN", "program": "The DFT code and BoltzTraP2 26.3.1", "known_error": "In our tests on 28 metals, its plasma frequencies missed the measured ones by 13% in the median and were mostly too high, most of all in the magnets Fe and FeSn, at 1.7 and 2.6 times the measured."}, "notes": ["BoltzTraP2 interpolated the bands from 762 irreducible k-points. The sums over the Fermi surface are at 300 K, without spin–orbit coupling. The plasma frequency is Drude's, unscreened. All electrons are taken to have one mean free path λ, which isn't calculated. Correlations that make electrons heavier are left out.", "These are the figures of the magnetic order that is given, and can change much with that order.", "The remaining notes are on the crystal's structure and ground state.", "r²SCAN puts the magnetic metals Cr, Fe and Co too low in energy beside many of their compounds, so one that has been made can seem unstable, most of all where that element is among its competing phases.", "r²SCAN can give a metal moments that are too large, or that the real one lacks, and can choose the wrong order."], "structure": {"cell": {"a": 6.749, "c": 3.893}, "sites": [["Ti", "2a", 0, 0, 0], ["Fe", "8i", 0.14, 0.6067, 0], ["Si", "4f", 0.2882, 0.2882, 0]], "relaxed_in": "r²SCAN", "starting_structure": "a guess, made by putting other elements into a structure that a learned potential had relaxed, and scaling its cell"}, "values": {"plasma_frequency_eV": 3.04, "rms_fermi_velocity_1e5_m_per_s": 2.74, "resistivity_times_mean_free_path_1e-16_ohm_m2": 16.7, "lowest_plasma_frequency_eV": 2.34, "highest_plasma_frequency_eV": 4.09, "resistivity_times_mean_free_path_along_best_axis_1e-16_ohm_m2": 9.59, "resistivity_times_mean_free_path_along_worst_axis_1e-16_ohm_m2": 26.5, "spin_polarisation_of_current_percent": 35}, "ground_state": {"method": "r²SCAN", "program": "dft", "energy_above_hull_meV_per_atom": 121, "magnetic_order": "ferromagnetic"}, "notes_on_the_results": {"notes": ["The plasma frequency is 2.34 eV in the ab plane and 4.09 along c, with a root mean square of 3.04.", "The resistivity times λ is 26.5 × 10⁻¹⁶ Ω m² in the ab plane and 9.59 along c, with a harmonic mean of 16.7.", "The mean plasma frequency is 2.50 eV for the majority spin and 1.73 eV for the minority spin, which add in squares. In these sums the two spins have 0.19 and 0.40 states per eV and atom, with root-mean-square velocities of 3.94 and 1.90 × 10⁵ m/s. With one relaxation time, the current's spin polarisation is 35%, in favour of the majority spin."]}, "run_times": {"this_property": ["r²SCAN single point with band energies, 8 runs (14 atoms, 512 k-points, spin-polarised): from 12 s (bands at 54 k-points) to 55 s (bands at 320 k-points) on 16 vCPUs (AMD EPYC), summing to 5.0 min.", "BoltzTraP2, band interpolation and Boltzmann transport, 4 runs (14 atoms, 18 bands): from 5 s (54 irreducible k-points) to 11 s (762 irreducible k-points) on 4 vCPUs (AMD EPYC), summing to 26 s.", "Together these used 81 vCPU-minutes."]}}